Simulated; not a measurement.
{"formula": "Zr2Ti4In3", "space_group": "C2/m", "property": "magnetic ground state among collinear orders", "method": {"name": "r²SCAN", "program": "dft", "known_error": "On metals with no moment on V to Ni or in an f shell in our tests, it told rightly whether a magnet has a net moment or is an antiferromagnet in 4 of 7, gave moments to 7 of 18 that have no magnetic order, and made weak magnets' moments several times too large. Its competing phases and elements may have used any of our builds. Put on one zero, their energies agreed within 0.13 meV per atom in nine of ten, but about one magnetic run in fifty ended in another state."}, "notes": ["The moments are spins alone, and a site's is that within a sphere whose radius is about 0.4 of its atom's shortest bond.", "A label such as Ti1 counts that element's sites, in the structure's order.", "r²SCAN can give a metal moments that are too large, or that the real one lacks, and can choose the wrong order."], "caution": "Some of these results are doubtful; see the notes after them.", "values": {"magnetic_order": "antiferromagnetic", "kind_of_order_is_decided_in_this_method": true, "net_moment_μB_per_formula_unit": 0.0, "site_moments_μB": {"Zr": [0.23, -0.23], "Ti1": [0.67, -0.67], "Ti2": [0.83, -0.83]}, "list_of_orders": [{"order": "the ground state's order (spins opposed in all of the Ti2–Ti2 pairs at 2.89 Å, none of the Ti1–Ti1 pairs at 3.23 Å and none of the Ti1–Ti2 pairs at 4.61 Å)", "energy_meV_per_magnetic_atom": -15.2}, {"order": "spins opposed in all of the Ti2–Ti2 pairs at 2.89 Å, all of the Ti1–Ti1 pairs at 3.23 Å and none of the Ti1–Ti2 pairs at 4.61 Å", "energy_meV_per_magnetic_atom": -7.4}, {"order": "spins opposed in half of the Ti2–Ti2 pairs at 2.89 Å, none of the Ti1–Ti1 pairs at 3.23 Å and all of the Ti1–Ti2 pairs at 4.61 Å", "energy_meV_per_magnetic_atom": -1.5}, {"order": "parallel spins (0.5 μB on Ti)", "energy_meV_per_magnetic_atom": 0}]}, "structure": {"cell": {"a": 10.253, "b": 4.282, "c": 9.138, "beta": 115.38}, "sites": [["Zr", "4i", 0.327, 0, 0.7738], ["Ti", "4i", 0.0022, 0, 0.6745], ["Ti", "4i", 0.3339, 0, 0.1089], ["In", "2a", 0, 0, 0], ["In", "4i", 0.3452, 0, 0.4453]], "relaxed_in": "r²SCAN", "starting_structure": "a calculated one from the Alexandria database"}, "ground_state": {"method": "r²SCAN", "program": "dft", "energy_above_hull_meV_per_atom": 82}, "notes_on_the_results": {"notes": ["By their coarse meshes of k-points, the list's energies can be several meV off.", "Spins are parallel out to 2.91 Å, and opposed in all of the Ti2–Ti2 pairs at 2.93 Å and in none of the Ti1–Ti1 pairs at 3.17 Å.", "This is the lowest state found from 26 collinear starts. The list's distances and energies, per Ti, are from rougher runs with fewer k-points, on the structure relaxed from parallel spins. With the two compared states relaxed and with the full k-points, this state lies 22 meV per Ti below parallel spins. The list leaves out further states, from −1.4 up."]}}